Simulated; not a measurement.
{"formula": "Ca2PdBi2", "space_group": "C2/m", "property": "orbital make-up of the electronic states", "method": {"name": "r²SCAN+rVV10, with Löwdin's projections of the states", "program": "our DFT code", "known_error": "In our tests on 61 crystals, our DFT code and VASP agreed within 0.05 eV on a centre and 1 point on a share nine times in ten, but another choice of orbitals often changes a share by 10 to 60% of itself, and typically moves a centre by 0.1 eV, or by 0.3 for an early metal's d and 0.7 for a metal's p."}, "notes": ["Our DFT code projects the states on free atoms' orbitals, made orthogonal by Löwdin's method, and our own script averages over energy, so counts and shares are approximate.", "A shell's centre is the mean energy of the middle 80% of its filled states, over all its element's atoms, and its marks are the means around their 10% and 90% points. Its count includes its share of the bonds, so a formally empty shell has one too.", "Energies are from the Fermi level, and states are counted down to −12 eV, or −17 for Bi 6s and Bi 6p. A shell may have gaps between its marks, so its centre is a mean and needn't be a level. Weight in a distant band can pull a mark far out, and the centre too.", "Densities of states are of both spins, and are converged to about 5%, except beside narrow peaks and in dips. Those at the Fermi level are averaged over about 0.1 eV, so beside a steep edge they take in its tail.", "The rest of the states lies in shells that aren't named, such as most elements' outer s, or in no orbital, as between the atoms. Most metals' empty p shells aren't projected on, so their neighbours' counts and shares take in part of that weight.", "The empty d shell of Ca is projected on for the shares, and not for the counts.", "The d shell of Ca is wide enough to take in part of the neighbours' states, so its weight at the Fermi level can be too high.", "These states are calculated without spin–orbit coupling, which would split Bi 6p."], "structure": {"cell": {"a": 11.562, "b": 4.579, "c": 11.386, "beta": 115.45}, "sites": [["Ca", "4i", 0.0119, 0, 0.3416], ["Ca", "4i", 0.1736, 0, 0.1155], ["Pd", "4i", 0.3026, 0, 0.6686], ["Bi", "4i", 0.3392, 0, 0.4275], ["Bi", "4i", 0.4589, 0, 0.1215]], "relaxed_in": "r²SCAN+rVV10", "starting_structure": "a calculated one from the Alexandria database"}, "values": {"filled_shells": {"Pd 4d": {"electrons_per_atom": 9.5, "centre_eV": -2.96, "lower_mark_eV": -4.0, "upper_mark_eV": -1.6}, "Bi 6s": {"electrons_per_atom": 1.8, "centre_eV": -11.12, "lower_mark_eV": -11.8, "upper_mark_eV": -7.7}, "Bi 6p": {"electrons_per_atom": 4.2, "centre_eV": -2.62, "lower_mark_eV": -4.5, "upper_mark_eV": -0.6}}, "states_at_the_fermi_level_per_eV_per_atom": 0.38, "mean_states_per_eV_per_atom_in_ranges_from_the_fermi_level": {"−1.5 to 0 eV": 0.5, "−0.3 to 0 eV": 0.45, "0 to 0.3 eV": 0.39, "0 to 1.5 eV": 0.38}, "shares_at_the_fermi_level_percent": {"Bi 6p": 52, "Ca 3d": 24, "Pd 4d": 14, "Bi 6s": 3, "the rest": 8}, "states_at_the_fermi_level_per_eV_per_atom_of_its_element": {"Ca 3d": 0.22, "Pd 4d": 0.26, "Bi 6s": 0.026, "Bi 6p": 0.5}}, "ground_state": {"method": "r²SCAN+rVV10", "program": "our DFT code", "energy_above_hull_meV_per_atom": 55, "magnetic_order": "none"}, "notes_on_the_results": {"notes": ["Within 1.5 eV of the Fermi level the density of states, per eV and atom and averaged over about 0.1 eV, is highest (0.65) at −1.30 eV. Within 1.5 eV of the Fermi level it is lowest (0.28) at +1.05 eV."]}, "run_times": {"this_property": ["Our DFT code, r²SCAN+rVV10 single point with density of states, 2 runs (10 atoms, 9×9×9 k-mesh, 16×16×16 k-mesh for the density of states): 2.1 min each on 16 vCPUs (AMD EPYC).", "Of these, the runs added for the analysis of the shells (methods run: r²SCAN+rVV10) used 34 vCPU-minutes.", "Of these, the runs added for the analysis of the Fermi level (methods run: r²SCAN+rVV10) used 34 vCPU-minutes.", "A calculation may also rest on runs that weren't added for it."]}}